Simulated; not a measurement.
{"formula": "Zn4CrSe5", "space_group": "Cm", "property": "orbital make-up of the electronic states", "method": {"name": "r²SCAN, with Löwdin's projections of the states", "program": "our DFT code", "known_error": "In our tests on 61 crystals, our DFT code and VASP agreed within 0.05 eV on a centre and 1 point on a share nine times in ten, but another choice of orbitals often changes a share by 10 to 60% of itself, and typically moves a centre by 0.1 eV, or by 0.3 for an early metal's d and 0.7 for a metal's p."}, "notes": ["Our DFT code projects the states on free atoms' orbitals, made orthogonal by Löwdin's method, and our own script averages over energy, so counts and shares are approximate.", "A shell's centre is the mean energy of the middle 80% of its filled states, over all its element's atoms, and its marks are the means around their 10% and 90% points. Its count includes its share of the bonds, so a formally empty shell has one too.", "In our tests against measurement (in arXiv:1505.05245 and arXiv:2007.11150), r²SCAN put the d states of Zn and Cd 1.6 to 3.2 eV too high.", "Energies are from the Fermi level, and states are counted down to −17 eV. A shell may have gaps between its marks, so its centre is a mean and needn't be a level. Weight in a distant band can pull a mark far out, and the centre too.", "Densities of states are of both spins, and are converged to about 5%, except beside narrow peaks and in dips. Those at the Fermi level are averaged over about 0.1 eV, so beside a steep edge they take in its tail.", "The rest of the states lies in shells that aren't named, such as most elements' outer s, or in no orbital, as between the atoms. Most metals' empty p shells aren't projected on, so their neighbours' counts and shares take in part of that weight.", "These states are calculated without spin–orbit coupling, which would split Se 4p.", "The remaining notes are on the crystal's structure and ground state.", "Without a U, r²SCAN can turn an insulating sulfide or selenide with moments into a metal, as r²SCAN did GaV₄S₈ in our tests, though most such metals had no gap in HSE06 either.", "r²SCAN can give a metal moments that are too large, or that the real one lacks, and can choose the wrong order.", "r²SCAN puts the magnetic metals Cr, Fe and Co too low in energy beside many of their compounds, so this crystal's energy above the hull may be too high."], "caution": "The crystal's structure or ground state is in some doubt; see the notes after the results.", "structure": {"cell": {"a": 13.38, "b": 3.983, "c": 9.829, "beta": 118.34}, "sites": [["Zn", "2a", 0, 0, 0], ["Zn", "2a", 0.2023, 0, 0.795], ["Zn", "2a", 0.4067, 0, 0.6039], ["Zn", "2a", 0.6112, 0, 0.4024], ["Cr", "2a", 0.8033, 0, 0.1929], ["Se", "2a", 0.0104, 0, 0.2553], ["Se", "2a", 0.1969, 0, 0.0423], ["Se", "2a", 0.4018, 0, 0.8508], ["Se", "2a", 0.604, 0, 0.6482], ["Se", "2a", 0.8094, 0, 0.4543]], "relaxed_in": "r²SCAN", "starting_structure": "a guess, made by putting other elements into another crystal's structure, and relaxing or resizing it with learned potentials"}, "values": {"filled_shells": {"Zn 3d": {"electrons_per_atom": 10.0, "centre_eV": -7.35, "lower_mark_eV": -7.6, "upper_mark_eV": -6.9}, "Cr 3d": {"electrons_per_atom": 4.7, "centre_eV": -1.69, "lower_mark_eV": -4.0, "upper_mark_eV": -0.3}, "Se 4p": {"electrons_per_atom": 5.1, "centre_eV": -3.44, "lower_mark_eV": -6.1, "upper_mark_eV": -1.8}}, "states_at_the_fermi_level_per_eV_per_atom": 0.27, "mean_states_per_eV_per_atom_in_ranges_from_the_fermi_level": {"−1.5 to 0 eV": 0.29, "−0.3 to 0 eV": 0.33, "0 to 0.3 eV": 0.2, "0 to 1.5 eV": 0.068}, "shares_at_the_fermi_level_percent": {"Cr 3d": 59, "Se 4p": 32, "Zn 3d": 1, "the rest": 8}, "states_at_the_fermi_level_per_eV_per_atom_of_its_element": {"Zn 3d": 0.005, "Cr 3d": 1.61, "Se 4p": 0.17}}, "ground_state": {"method": "r²SCAN", "program": "our DFT code", "energy_above_hull_meV_per_atom": 74, "magnetic_order": "ferromagnetic", "kind_of_order_is_decided_in_this_method": false}, "notes_on_the_results": {"notes": ["Within 1.5 eV of the Fermi level the density of states, per eV and atom and averaged over about 0.1 eV, is highest (0.57) at −1.40 eV. Unaveraged, it is under 0.002, as in a gap or a very light band, from about +0.87 to +1.27 eV.", "The remaining notes are on the crystal's structure and ground state.", "The magnetic order is undecided, since the lowest states are too close to rank with confidence."]}, "run_times": {"this_property": ["Our DFT code, r²SCAN single point with density of states (10 atoms, 10×10×10 k-mesh, 18×18×18 k-mesh for the density of states, spin-polarised): 9.7 min on 16 vCPUs (AMD EPYC)."]}}